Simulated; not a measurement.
{"formula": "TaCo2", "space_group": "Fd-3m", "property": "dilute substitutional solute", "of": {"solute": "V"}, "method": {"name": "r²SCAN supercell, relaxed in a fixed cell and corrected for its strain", "program": "dft", "known_error": "In pure non-magnetic metals, plain r²SCAN missed 22 measured heats of solution by 0.13 eV on average and up to 0.5, 32 changes of volume by 0.6 Å³ and up to 3.8, with transition metals' the worst, and 18 bindings with a vacancy by 0.07 eV and up to 0.2, and all three heats at saturation were 0.3 to 0.7 eV too high; no compound was checked; no magnet was checked in this functional."}, "notes": ["One atom of V took the place of one of Ta or Co in a ferromagnetic supercell of 48 atoms that repeats every 9.6 Å, and the atoms were relaxed in the fixed cell. Each of two unlike sites was calculated.", "The values leave out spin–orbit coupling.", "The remaining notes are on the crystal's structure and ground state.", "A real form can lie above another if it is made at high pressure or temperature. DFT can also misrank two forms, as r²SCAN puts rutile above anatase, and hcp Co above bcc.", "r²SCAN puts the magnetic metals Cr, Fe and Co too low in energy beside many of their compounds, so one that has been made can seem unstable, most of all where that element is among its competing phases.", "r²SCAN can give a metal moments that are too large, or that the real one lacks, and can choose the wrong order."], "caution": "The crystal's structure or ground state is in some doubt; see the notes after the results.", "structure": {"origin_choice": 2, "cell": {"a": 6.754}, "sites": [["Ta", "8a", 0.125, 0.125, 0.125], ["Co", "16d", 0.5, 0.5, 0.5]], "relaxed_in": "r²SCAN", "starting_structure": "a measured one from the Crystallography Open Database"}, "values": {"replaces": "Ta", "heat_of_solution_from_its_element_eV": -0.33, "chemical_potential_of_the_replaced_atom_for_that_heat_from_its_element_eV": -0.41, "heat_of_solution_at_saturation_eV": 0.03, "change_of_volume_Å3_per_solute_atom": -3.1, "solute_moment_μB": 1.6}, "ground_state": {"method": "r²SCAN", "program": "dft", "energy_above_hull_meV_per_atom": 34, "magnetic_order": "ferromagnetic"}, "notes_on_the_results": {"notes": ["Its heat of solution on Ta is −0.33 eV, counted from bcc V (space group Im-3m), so dissolving it gives off heat. By these energies the host lies above a mixture of other phases, and so can't grow in equilibrium. The conditions that those would set stand in for its growth, with a chemical potential, counted from the element at 0 K, of −0.41 eV for Ta. The heat would be −0.28 eV on Co. At saturation the heat on Ta is 0.03 eV, with chemical potentials, counted from the elements at 0 K, of −0.36 eV for V and −0.41 eV for Ta, in equilibrium with solid TaCo from the Materials Project and solid TaVCo₂ from our own calculations. That heat depends on how stable solid TaVCo₂ really is, for which only a predicted structure was used. With little or no cost even then, it may dissolve far beyond the dilute limit, or form a compound that isn't listed. The host lies 34 meV per atom above its competing phases of other formulas, and is taken as level with them for the chemical potentials, which is a convention: setting them by the host and some of those phases could move a heat by many times that much.", "With the V on Ta, relaxing moves the nearest atoms: 12 Co by under 0.01 Å; 4 Ta by 0.08 Å inwards. The V stays on the site, and as nearest neighbours has 12 Co at 2.80 Å and 4 Ta at 2.85 Å. By the cell's stress and the host's bulk modulus, each atom of V would shrink the crystal by 3.1 Å³, or 24% of a mean atom's volume. The V has a moment of 1.59 μB, along the host's. It changes the crystal's net moment by +0.57 μB.", "On Co the V would change the volume by +3.0 Å³, has a moment of 0.40 μB against the host's, and has 6 Co at 2.39 Å and 6 Ta at 2.83 Å.", "No site between the atoms was calculated. Each cell was relaxed again after the V had been pushed 0.3 Å off its place, so that no symmetry could hold it. That gained no more than 0.02 eV. A lower form may still have been missed. Zero-point motion and the entropy of vibrations are left out.", "The remaining notes are on the crystal's structure and ground state.", "Another structure of this formula, one built by analogy in space group I4/mmm, lies 12 meV per atom below the crystal."]}, "run_times": {"this_property": ["Choice of a supercell: 3 s on 16 vCPUs (AMD EPYC).", "r²SCAN single point (6 atoms, 12×12×12 k-mesh, spin-polarised): 16 s on 4 vCPUs (AMD EPYC).", "r²SCAN single point, 2 runs (6 atoms, 12×12×12 k-mesh, spin-polarised): 26 to 38 s each on 4 vCPUs (Intel Xeon).", "r²SCAN single point, 6 runs (48 atoms, spin-polarised): from 18 s (3×3×3 k-mesh) to 4.0 min (6×6×6 k-mesh) on 16 vCPUs, summing to 9.2 min.", "r²SCAN relaxation in a fixed cell, 6 runs (48 atoms, 3×3×3 k-mesh, spin-polarised): from 43 s (3 steps) to 2.1 min (5 steps) on 16 vCPUs, summing to 7.9 min.", "Together these used 4.7 vCPU-hours.", "Its runs, timed or not, include those on the perfect crystal, but not any shared ones behind its elements' energies and its competing phases."]}}